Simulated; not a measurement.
{"material": "amorphous SiO₂/largely crystalline HfO₂ with an oxide layer of Be", "family": "dipole layers between amorphous silica and largely crystalline hafnia", "design": {"dopant": "Be", "codopant": null, "share": 50}, "added_cations_1e14_per_cm2": {"Be": 7.26}, "method": "Learned potentials made this structure. NEP89 quenched the two films, and PET-MAD relaxed them, and then, with every mass set to 25 u, melted the middle of the stack at 5000 K, held it at 3200 K for 4.5 ps, cooled it to 1400 K in 9 ps and then to 100 K, and relaxed it. r²SCAN at 500 eV (PAW, Γ point, dipole correction) then relaxed it for up to 12 steps, towards 0.12 eV/Å. Atoms tagged 0 stayed where the potentials put them, and those tagged 2 moved as one body. The undoped stacks' and crystalline oxides' values were calculated beforehand in the DFT code, with the same PAW files. A threshold shift is the vacuum step of a blank, which is the same stack with a layer of HfO₂, less this stack's.", "check_against_measurements": "This method missed its check: for six elements, differences between mean shifts were 0.32 V off, where 0.25 was allowed and predicting no change gives 0.44. That supports a large change's direction, and not its size. The other quantities are unchecked. No measured shift was compared for Be.", "limits": "There is no silicon channel, gate metal or fixed charge, and the layer was put at the interface by hand. The potentials have no explicit long-range electrostatics. PET-MAD's energies favour large dipoles more than r²SCAN's do, so it probably exaggerates differences between layers. The slab's free faces can set its gap. The melt's height is fixed by an assumed volume for each oxide, which the added thickness mostly repeats.", "note": "This is one small glass. Its step scatters from glass to glass by 0.6 to 1.2 V, depending on the layer, so only the mean of many is a prediction. A state's shares are as the DFT code divides it among the atoms, and another division would give other shares.", "zero_of_the_shifts": "The blank only adds HfO₂ to HfO₂, which should shift nothing, yet its vacuum step lies 0.26 ± 0.05 V from that of the stack with no layer, for an unknown cause. So the zero of these shifts is unsure by about that much, and those from the blank were mostly more negative than the measured ones.", "threshold_shift_of_all_cells_V": {"mean": 0.151, "standard_error": 0.078, "cells": 127, "mean_from_the_stack_with_no_layer": 0.411}, "r2SCAN": {"vacuum_step_hafnia_less_silica_eV": -1.77, "slab_gap_eV": 3.795, "highest_filled_state_shares": {"O": 0.92, "Si": 0.0, "Hf": 0.05, "Be": 0.03}, "lowest_empty_state_shares": {"O": 0.46, "Si": 0.01, "Hf": 0.52, "Be": 0.01}, "threshold_shift_V": 0.48, "largest_force_left_eV_per_angstrom": 0.046, "dopants": {"Be": {"effective_coordination_number": 2.94, "oxygen_bond_angstrom": 1.569, "share_of_its_oxygens_on_Si": 0.39, "share_of_its_oxygens_on_Hf": 0.5}}, "Si_O_Si_bridges": 40, "oxygens_on_one_Si": 16, "O_O_bonds": 0}, "structure_from_the_learned_potentials": {"cell_angstrom": [10.5, 10.5, 28.0], "elements": "O O O Si O Si Si Si Si O O O Si O O Si O O Si O Si O O Si O Si O Si O Si O O O O O Si O O Si O Si O O O O O O Si O O O O O O O Si O Si Si Si Si O Si O O O O O Si O O O O Hf O Hf Hf O O O O O O O O O Hf Hf O O O Hf O Hf O O O O Hf O Hf O O O Hf O Hf Hf O O O O Hf Hf Hf O Hf Hf O Hf O O O Hf Hf Hf O O O Hf O Hf O O O O O O O O Hf O O O O O O Be O Be Be Be Be Be Be O O Be O O", "tags": "1010011110010111110000110000100011111101010100100001000111101011010101002212212212222111212111222221221121112122122111121111221212211121211112221111111111111111", "positions_angstrom": [[2.913, 4.983, 10.329], [8.64, 5.703, 7.745], [2.188, 9.805, 9.333], [5.654, 4.928, 6.935], [6.681, 10.021, 9.044], [6.125, 1.017, 9.304], [1.786, 4.559, 16.114], [3.545, 4.241, 11.623], [1.59, 4.795, 9.441], [6.353, 4.644, 8.381], [8.553, 8.902, 7.626], [0.904, 2.395, 12.536], [1.719, 0.686, 8.726], [9.061, 6.264, 17.763], [8.958, 8.239, 12.183], [9.182, 9.89, 11.907], [4.836, 1.036, 10.252], [9.501, 2.025, 10.933], [2.967, 1.622, 6.156], [2.766, 3.223, 5.845], [8.082, 9.222, 9.124], [2.188, 3.916, 8.214], [7.712, 7.809, 9.861], [0.52, 2.518, 10.96], [8.873, 7.211, 5.597], [7.969, 4.474, 8.591], [9.904, 9.843, 5.585], [2.728, 4.519, 6.799], [1.178, 4.229, 14.59], [0.227, 0.651, 6.126], [0.451, 7.987, 6.967], [4.494, 1.259, 5.663], [7.696, 3.252, 12.441], [8.99, 9.978, 10.265], [8.302, 4.273, 10.131], [2.737, 8.319, 9.61], [1.422, 1.626, 9.994], [7.582, 6.166, 11.908], [8.563, 2.838, 6.203], [3.437, 2.57, 11.777], [8.208, 5.837, 6.174], [7.141, 1.938, 10.121], [2.876, 1.287, 7.751], [5.329, 1.37, 13.069], [8.455, 3.114, 7.817], [5.592, 3.574, 6.069], [5.115, 4.513, 11.391], [9.53, 8.482, 6.413], [0.432, 0.506, 7.742], [6.58, 5.996, 6.126], [1.726, 0.815, 5.464], [2.858, 4.943, 12.877], [4.114, 5.325, 7.06], [0.811, 6.047, 8.753], [7.326, 1.817, 5.788], [7.536, 7.665, 11.461], [1.88, 7.696, 10.806], [4.319, 1.196, 11.761], [4.536, 8.704, 11.69], [1.43, 6.865, 7.501], [5.1, 2.2, 14.508], [1.761, 5.754, 6.35], [8.135, 2.865, 10.954], [0.559, 4.036, 10.426], [8.563, 4.352, 5.518], [0.912, 6.768, 13.168], [5.712, 1.647, 7.902], [4.293, 8.391, 10.125], [5.797, 2.002, 6.331], [6.184, 8.531, 11.947], [2.737, 7.598, 8.131], [9.898, 2.016, 5.822], [8.237, 3.077, 20.722], [9.71, 10.076, 22.107], [0.142, 10.265, 12.382], [9.712, 3.076, 22.107], [1.873, 8.326, 21.004], [7.101, 8.313, 18.826], [0.506, 4.824, 22.475], [2.986, 6.576, 20.719], [6.551, 6.657, 16.622], [5.707, 6.578, 20.525], [8.565, 1.327, 22.535], [3.314, 4.826, 22.533], [8.235, 6.579, 20.723], [5.335, 3.769, 14.174], [5.116, 5.332, 15.588], [3.634, 8.99, 15.965], [0.506, 8.326, 22.478], [9.165, 7.593, 14.756], [5.706, 10.076, 20.526], [6.047, 10.019, 18.113], [1.177, 4.819, 18.935], [0.515, 6.637, 18.324], [0.46, 3.075, 20.519], [5.754, 1.325, 22.482], [2.988, 3.076, 20.719], [8.566, 8.328, 22.536], [4.46, 3.075, 22.109], [4.597, 8.315, 17.942], [7.124, 1.327, 21.011], [3.313, 1.327, 22.532], [3.387, 4.551, 16.222], [5.143, 9.103, 14.534], [7.125, 4.827, 21.009], [3.923, 7.083, 15.442], [5.821, 6.889, 18.44], [0.606, 10.095, 18.343], [0.457, 10.075, 20.52], [6.896, 5.009, 18.904], [0.458, 6.576, 20.52], [8.567, 4.828, 22.535], [8.427, 7.811, 16.504], [7.122, 8.327, 21.012], [1.875, 4.824, 21.004], [3.745, 7.665, 12.681], [6.301, 3.086, 18.286], [6.459, 4.799, 12.697], [1.901, 10.464, 16.788], [4.457, 10.075, 22.11], [1.624, 8.267, 18.89], [7.232, 9.556, 16.356], [1.384, 3.125, 16.866], [0.089, 2.884, 18.47], [1.874, 1.326, 21.003], [9.711, 6.576, 22.107], [1.168, 5.971, 16.557], [5.755, 4.825, 22.479], [3.673, 1.948, 15.195], [4.458, 6.574, 22.11], [5.71, 3.075, 20.525], [6.735, 10.274, 14.433], [8.81, 3.597, 17.995], [4.503, 0.163, 17.066], [3.313, 8.326, 22.531], [4.417, 2.677, 18.199], [0.505, 1.327, 22.475], [9.828, 1.066, 18.241], [2.276, 9.364, 14.656], [1.828, 1.395, 18.881], [3.082, 1.768, 17.169], [2.985, 10.076, 20.72], [8.234, 10.077, 20.723], [5.754, 8.326, 22.484], [6.888, 1.205, 18.783], [9.98, 8.625, 17.479], [5.761, 6.288, 13.923], [10.012, 7.43, 13.482], [0.928, 1.279, 14.598], [0.642, 0.929, 13.134], [1.133, 2.742, 14.07], [1.555, 5.387, 13.505], [8.287, 4.994, 18.056], [2.128, 7.387, 12.264], [4.648, 7.462, 14.022], [6.223, 4.026, 16.602], [3.852, 10.161, 12.054], [1.548, 0.033, 15.241], [6.33, 1.48, 15.298], [8.042, 10.492, 12.928]]}, "structure_after_r2SCAN": {"cell_angstrom": [10.5, 10.5, 28.0], "elements": "O O O Si O Si Si Si Si O O O Si O O Si O O Si O Si O O Si O Si O Si O Si O O O O O Si O O Si O Si O O O O O O Si O O O O O O O Si O Si Si Si Si O Si O O O O O Si O O O O Hf O Hf Hf O O O O O O O O O Hf Hf O O O Hf O Hf O O O O Hf O Hf O O O Hf O Hf Hf O O O O Hf Hf Hf O Hf Hf O Hf O O O Hf Hf Hf O O O Hf O Hf O O O O O O O O Hf O O O O O O Be O Be Be Be Be Be Be O O Be O O", "tags": "1010011110010111110000110000100011111101010100100001000111101011010101002212212212222111212111222221221121112122122111121111221212211121211112221111111111111111", "positions_angstrom": [[2.929, 4.955, 10.324], [8.64, 5.703, 7.745], [2.192, 9.804, 9.337], [5.654, 4.928, 6.935], [6.681, 10.021, 9.044], [6.126, 1.017, 9.299], [1.956, 4.547, 16.092], [3.601, 4.24, 11.608], [1.599, 4.799, 9.439], [6.353, 4.644, 8.381], [8.553, 8.902, 7.626], [0.924, 2.409, 12.526], [1.719, 0.686, 8.726], [9.292, 6.324, 17.816], [9.043, 8.243, 12.168], [9.274, 9.891, 11.878], [4.835, 1.047, 10.244], [9.52, 2.016, 10.919], [2.967, 1.622, 6.156], [2.766, 3.223, 5.845], [8.082, 9.222, 9.124], [2.188, 3.916, 8.214], [7.747, 7.804, 9.86], [0.531, 2.529, 10.951], [8.873, 7.211, 5.597], [7.969, 4.474, 8.591], [9.904, 9.843, 5.585], [2.728, 4.519, 6.799], [1.308, 4.211, 14.586], [0.227, 0.651, 6.126], [0.451, 7.987, 6.967], [4.494, 1.259, 5.663], [7.731, 3.241, 12.435], [9.018, 9.977, 10.248], [8.302, 4.263, 10.131], [2.77, 8.325, 9.609], [1.439, 1.635, 9.992], [7.673, 6.174, 11.919], [8.563, 2.838, 6.203], [3.486, 2.576, 11.811], [8.208, 5.837, 6.174], [7.152, 1.916, 10.127], [2.876, 1.287, 7.751], [5.435, 1.394, 13.033], [8.455, 3.114, 7.817], [5.592, 3.574, 6.069], [5.172, 4.501, 11.359], [9.53, 8.482, 6.413], [0.432, 0.506, 7.742], [6.58, 5.996, 6.126], [1.726, 0.815, 5.464], [2.953, 4.978, 12.863], [4.114, 5.325, 7.06], [0.811, 6.047, 8.753], [7.326, 1.817, 5.788], [7.611, 7.669, 11.462], [1.957, 7.678, 10.822], [4.377, 1.206, 11.769], [4.604, 8.716, 11.689], [1.43, 6.865, 7.501], [5.256, 2.2, 14.481], [1.761, 5.754, 6.35], [8.151, 2.848, 10.943], [0.561, 4.045, 10.421], [8.563, 4.352, 5.518], [1.008, 6.767, 13.179], [5.712, 1.647, 7.902], [4.33, 8.421, 10.124], [5.797, 2.002, 6.331], [6.258, 8.539, 11.938], [2.737, 7.598, 8.131], [9.898, 2.016, 5.822], [8.491, 3.115, 20.739], [9.965, 10.114, 22.124], [0.243, 10.255, 12.337], [9.966, 3.114, 22.124], [2.127, 8.364, 21.021], [7.337, 8.35, 18.836], [0.761, 4.862, 22.492], [3.24, 6.614, 20.736], [6.787, 6.689, 16.636], [5.962, 6.616, 20.542], [8.82, 1.365, 22.552], [3.568, 4.864, 22.55], [8.489, 6.617, 20.74], [5.489, 3.779, 14.193], [5.294, 5.357, 15.595], [3.811, 9.012, 15.997], [0.76, 8.364, 22.494], [9.299, 7.634, 14.755], [5.96, 10.114, 20.543], [6.27, 10.052, 18.121], [1.466, 4.862, 18.951], [0.759, 6.656, 18.334], [0.714, 3.113, 20.536], [6.009, 1.364, 22.499], [3.243, 3.114, 20.736], [8.82, 8.366, 22.553], [4.714, 3.113, 22.126], [4.837, 8.342, 17.968], [7.378, 1.365, 21.028], [3.567, 1.365, 22.549], [3.56, 4.547, 16.184], [5.302, 9.11, 14.549], [7.379, 4.865, 21.026], [4.096, 7.106, 15.496], [6.06, 6.921, 18.457], [0.841, 10.124, 18.35], [0.711, 10.113, 20.537], [7.145, 5.041, 18.924], [0.712, 6.614, 20.537], [8.821, 4.867, 22.552], [8.639, 7.848, 16.534], [7.376, 8.365, 21.029], [2.13, 4.862, 21.021], [3.84, 7.675, 12.7], [6.525, 3.125, 18.302], [6.518, 4.805, 12.658], [2.103, 10.514, 16.782], [4.711, 10.114, 22.127], [1.861, 8.299, 18.893], [7.432, 9.588, 16.366], [1.576, 3.127, 16.868], [0.321, 2.917, 18.494], [2.128, 1.364, 21.02], [9.965, 6.614, 22.124], [1.337, 5.953, 16.556], [6.009, 4.863, 22.496], [3.846, 1.94, 15.2], [4.712, 6.613, 22.126], [5.964, 3.113, 20.542], [6.903, 10.259, 14.45], [9.072, 3.661, 18.0], [4.704, 0.191, 17.101], [3.567, 8.364, 22.548], [4.637, 2.736, 18.216], [0.76, 1.365, 22.492], [10.07, 1.106, 18.306], [2.442, 9.333, 14.688], [2.086, 1.424, 18.9], [3.313, 1.803, 17.19], [3.239, 10.114, 20.737], [8.489, 10.115, 20.74], [6.008, 8.364, 22.501], [7.109, 1.238, 18.786], [10.211, 8.692, 17.461], [5.856, 6.297, 13.91], [10.116, 7.447, 13.464], [1.089, 1.254, 14.561], [0.736, 0.918, 13.104], [1.229, 2.729, 14.05], [1.649, 5.385, 13.507], [8.518, 5.043, 18.06], [2.23, 7.372, 12.276], [4.765, 7.481, 14.038], [6.41, 4.069, 16.626], [3.93, 10.17, 12.081], [1.745, 0.044, 15.235], [6.492, 1.48, 15.261], [8.166, 10.504, 12.922]]}, "run_times": ["melt and quench of 2 cells with the learned potential PET-MAD, 64 runs (160 atoms): 2,552 to 5,423 s each on 4 vCPUs (AMD EPYC, Intel Xeon).", "r²SCAN relaxation, 127 runs (160 atoms): 100 to 763 s each on 16 vCPUs (AMD EPYC, Intel Xeon).", "HSE06 single point, 4 runs (160 atoms): 381 to 795 s each on 16 vCPUs (AMD EPYC, Intel Xeon)."]}